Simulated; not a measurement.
{"formula": "Sr3AlO4F", "space_group": "I4/mcm", "property": "lattice thermal conductivity", "of": {"temperature_K": 300}, "method": {"name": "the phonons' Boltzmann equation with three-phonon, four-phonon and isotope scattering, and wave-like tunnelling between branches, on forces from r²SCAN", "program": "The DFT code, phono3py 4.13 and FourPhonon 1.3, with our own scripts for the force constants", "known_error": "In our test of r²SCAN near 300 K on 7 crystals with such strongly damped phonons, it was typically a factor of 1.4 from the measured value, and mostly too low."}, "notes": ["The crystal is taken as perfectly ordered, and any mixing of its elements on one kind of site, as in a solid solution, would usually lower the conductivity, and greatly if their masses differ widely.", "The conductivity is a mean over directions, for the perfect lattice as it is at 0 K, whether or not that survives to this temperature.", "The force constants were fitted to the forces in 66 randomly displaced supercells, with Born charges found by perturbation theory with r²SCAN.", "The strongest bonds set the cubic forces' share, which says little of a loosely held atom.", "The carriers' medians are weighted by the heat that each mode carries, and that of the free path needn't be the product of the other two. These medians follow whichever modes still carry the heat, so more scattering can raise them.", "Branches are counted from the lowest at each wavevector.", "The phonons' mesh has 490 wavevectors, and a listed mode's share of the heat is that of all its equivalent wavevectors together. The modes nearest Γ also stand for the longer waves that the mesh misses, so their shares, and those of the lowest frequencies, depend on the mesh. The four-phonon rates are sampled at random, so the lifetime and share of a mode that is scattered mostly that way can be far off.", "Tunnelling between branches is in the conductivity, and is left out of the shares of the heat and of the medians.", "The grains' walls are taken to scatter every phonon. The values by axis within one grain have the bulk crystal's tunnelling.", "An element's sites are numbered in the order in which the structure lists them.", "Wavevectors q are in the reciprocal axes of the conventional cell.", "The remaining notes are on the crystal's structure and ground state.", "The gap in r²SCAN is typically 20 to 30% too narrow, by our tests."], "caution": "Some of these results are doubtful; see the notes after them.", "values": {"conductivity_W_per_m_K": 1.9, "conductivity_by_axis_W_per_m_K": {"a": 1.9, "b": 1.9, "c": 1.7}, "isotopically_pure_conductivity_W_per_m_K": 1.9, "conductivity_in_100_nm_grains_W_per_m_K": 1.7, "conductivity_by_axis_within_one_100_nm_grain_W_per_m_K": {"a": 1.8, "b": 1.8, "c": 1.5}, "frequency_below_which_heat_is_carried_in_100_nm_grains_cm-1": {"50%": 124, "90%": 406}, "percent_of_heat_by_the_lowest_three_branches_in_100_nm_grains": 41, "lattice_thermal_diffusivity_mm2_per_s": 0.78, "isochoric_heat_capacity_MJ_per_m3_K": 2.4, "heat_carriers": {"median_free_path_nm": 2.5, "median_speed_km_per_s": 2.7, "median_lifetime_ps": 1.3, "percent_of_heat_capacity_that_carries_half_the_heat": 2.0}, "frequency_below_which_heat_is_carried_cm-1": {"50%": 86, "90%": 386}, "percent_of_heat_by_frequency_cm-1": {"0 to 50": 34, "50 to 100": 19, "100 to 150": 9, "150 to 200": 8, "200 to 250": 7, "250 to 300": 5, "300 to 350": 4, "350 to 400": 4, "400 to 450": 3, "450 to 500": 3, "over 500": 3}, "percent_of_heat_by_branch": {"1": 17, "2": 16, "3": 16, "4": 0, "5": 1, "6": 1, "7 to 54": 48}, "modes_that_carry_the_most_heat": [{"branch": 3, "at": "q = (0, 0, 1/5)", "equivalent_wavevectors": 2, "frequency_cm-1": 38, "speed_km_per_s": 6.2, "lifetime_ps": 17, "percent_of_heat": 4.8}, {"branch": 3, "at": "q = (1/7, 0, 0)", "equivalent_wavevectors": 4, "frequency_cm-1": 39, "speed_km_per_s": 5.4, "lifetime_ps": 8.1, "percent_of_heat": 4.4}, {"branch": 1, "at": "q = (1/7, 0, 0)", "equivalent_wavevectors": 4, "frequency_cm-1": 25, "speed_km_per_s": 3.4, "lifetime_ps": 18, "percent_of_heat": 3.9}, {"branch": 2, "at": "q = (1/7, 0, 0)", "equivalent_wavevectors": 4, "frequency_cm-1": 27, "speed_km_per_s": 3.6, "lifetime_ps": 12, "percent_of_heat": 2.9}, {"branch": 1, "at": "q = (1/7, 0, 1/5)", "equivalent_wavevectors": 8, "frequency_cm-1": 31, "speed_km_per_s": 3.1, "lifetime_ps": 9.8, "percent_of_heat": 2.9}, {"branch": 3, "at": "q = (1/7, 1/7, 0)", "equivalent_wavevectors": 4, "frequency_cm-1": 58, "speed_km_per_s": 5.4, "lifetime_ps": 5.4, "percent_of_heat": 2.4}, {"branch": 2, "at": "q = (1/7, 1/7, 1/5)", "equivalent_wavevectors": 8, "frequency_cm-1": 40, "speed_km_per_s": 3.2, "lifetime_ps": 8.7, "percent_of_heat": 2.4}, {"branch": 3, "at": "q = (1/7, 0, 1/5)", "equivalent_wavevectors": 8, "frequency_cm-1": 56, "speed_km_per_s": 5.5, "lifetime_ps": 2.7, "percent_of_heat": 2.4}], "heat_capacity_weighted_anharmonic_linewidth_percent_of_frequency": 6.2, "that_linewidth_without_four_phonon_scattering_percent": 3.0, "cubic_forces_at_classical_thermal_displacements_percent_of_harmonic": 15, "four_phonon_percent_of_heat_carrying_phonons_scattering": 22, "tunnelling_percent_of_conductivity": 26}, "structure": {"cell": {"a": 6.754, "c": 11.158}, "sites": [["Sr", "4a", 0, 0, 0.25], ["Sr", "8h", 0.1677, 0.6677, 0], ["Al", "4b", 0, 0.5, 0.25], ["O", "16l", 0.1426, 0.6426, 0.3517], ["F", "4c", 0, 0, 0]], "relaxed_in": "r²SCAN", "starting_structure": "a calculated one from the Materials Project"}, "ground_state": {"method": "r²SCAN", "program": "dft", "energy_above_hull_meV_per_atom": 0, "magnetic_order": "none"}, "notes_on_the_results": {"notes": ["The conductivity would be 30% higher without four-phonon scattering, and unchanged in the relaxation-time approximation.", "Our own correction for the longest sound waves, which phono3py's mesh samples poorly, gives 10% of the conductivity.", "Tunnelling isn't calculated again for the mean values without four-phonon scattering, with one isotope of each element and in grains, but is held at 0.48 W/(m K).", "By the fitted force constants, the lowest optical mode at Γ is 75 cm⁻¹, moving the atoms mostly along c, with 85% of its kinetic energy on Sr (81% on Sr1) and 15% on O; and the lowest mode of the waves that double the cell, at the zone-boundary point q = (0, 0, 1), is 26 cm⁻¹, with 46% of its kinetic energy on O, 43% on F and 11% on Sr (11% on Sr1). Under 40 cm⁻¹ the fit can be off by tens of cm⁻¹, and can hide a weak instability.", "At 300 K its phonons are strongly damped. Heat then also shifts their frequencies, which is left out, and can change the value by a third or more.", "In its harmonic spectrum, by frozen waves, a mode at Γ or on the zone's boundary is too soft, beside the calculation's noise, to be sure of its frequency or that it's real."]}, "run_times": {"this_property": ["Drawing of randomly displaced supercells: 2 s on 4 vCPUs (AMD EPYC).", "r²SCAN single point, 32 runs: from 9 s (72 atoms, 4 k-points) to 26 s (90 atoms, 9 k-points) on 16 vCPUs, summing to 7.6 min.", "r²SCAN single point, 38 runs: from 14 s (54 atoms, 4 k-points) to 38 s (90 atoms, 2 k-points) on 4 vCPUs (AMD EPYC), summing to 14 min.", "r²SCAN DFPT permittivity and Born charges with their ground state (18 atoms, 32 k-points, further k-points of its own for the field's response): 9 s on 16 vCPUs (AMD EPYC).", "phono3py and FourPhonon, phonon Boltzmann transport with three-phonon scattering and randomly sampled four-phonon processes, after a fit of force constants to given forces (18 atoms, 490 three-phonon q-points): 3.6 min on 16 vCPUs (Intel Xeon).", "Together these used 3.9 vCPU-hours."]}}